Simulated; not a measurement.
{"material": "amorphous Ga₀.₈In₀.₂O₁.₂₉N₀.₁₄ on 4H-SiC", "family": "amorphous insulators on GaN and silicon carbide", "design": {"channel": "4H-SiC", "host": "Ga", "guest": "In", "share": 0.2, "nitrogen": 0.1}, "what": "one periodic stack of amorphous Ga₀.₈In₀.₂O₁.₂₉N₀.₁₄ and 4H-SiC(0001), with two interfaces", "formula": "Ga40In10C120H24N8O75Si120", "method": "Quenched from the melt with the learned potential PET-MAD, and partly relaxed in r²SCAN with the channel's inner planes held. The barriers use this stack's line-up, HSE06 edges for the channel, and dielectric-dependent PBE0 edges for the vibrating glass. The channel is two mirrored halves, whose backs are capped with hydrogen and face each other across a gap.", "check_against_measurements": {"summary": "Barriers for holes were compared with 18 photoemission values from three groups, mostly of simple oxides on GaN. A change of insulator within one group's values was 0.63 eV off, against 1.03 eV for predicting no change, but among the metal oxides alone it was hardly better than predicting no change. Barriers for electrons failed the same check (1.6 eV off, no better than no change), and oxynitrides, the interface's own dipole and the other properties are unchecked.", "properties": {"barrier for holes": {"bar": "missed, with an error in a change of 0.63 eV, where 0.5 was allowed and predicting no change gives 1.03", "least_change_taken_as_resolved": "0.65 eV"}}, "failed": {"barrier for electrons": "an error in a change of 1.63 eV, against a bar of 0.50 and 1.60 for predicting no change"}}, "known_limit": "Against 12 measured cases on GaN and SiC, ten of this method's conduction edges were within about 0.8 eV, as often high as low. MgO's was about 3 eV too low, and that of an oxide of Al and Ti 1.5 eV too high. So a change in the barrier for electrons between insulators was no better than predicting none.", "caveats": ["By our own rule, a cell is partly crystallised if its cations' strongest Bragg peak is over half a perfect crystal's. Glassy ones have 0.15 to 0.4 of it, and some lie between.", "The hybrid's gaps of these glasses can miss those of real films by about 2 eV either way. Silica's is 9.9 eV against a measured 8.9 (Afanas'ev and Stesmans, 2000), and MgO's barriers on GaN are 2.3 eV for holes and 0.1 for electrons, against a measured 1.2 and 2.8 (Supardan and colleagues, 2019)."], "quench_ps": 14.1, "partly_crystallised": false, "strongest_bragg_peak_of_the_cations": 0.357, "barriers_ev": {"electrons": -1.791, "holes": 2.251}, "r2scan_gap_at_one_k_point_ev": 1.138, "largest_force_left_ev_angstrom": 0.062, "structure_from_learned_potential": {"lattice_angstrom": [[9.228, 5.328, 0.0], [-9.228, 5.328, 0.0], [0.0, 0.0, 46.293]], "sites_fractional": [["Si", 0.001, 0.4987, 0.5923], ["Si", 0.1633, 0.8315, 0.5937], ["Si", 0.9968, 0.9963, 0.5911], ["Si", 0.1619, 0.3299, 0.591], ["Si", 0.3344, 0.6642, 0.5918], ["Si", 0.3298, 0.1637, 0.5927], ["Si", 0.4982, 0.4987, 0.5928], ["Si", 0.6677, 0.8322, 0.592], ["Si", 0.4965, 0.995, 0.5922], ["Si", 0.6657, 0.3365, 0.5938], ["Si", 0.8323, 0.6655, 0.5908], ["Si", 0.8362, 0.1695, 0.5921], ["C", 0.1675, 0.6656, 0.5792], ["C", 0.3313, 0.9983, 0.5789], ["C", 0.1644, 0.1639, 0.5782], ["C", 0.3319, 0.4973, 0.5783], ["C", 0.4997, 0.8305, 0.578], ["C", 0.4984, 0.3319, 0.5794], ["C", 0.6648, 0.6643, 0.5784], ["C", 0.8324, 0.0006, 0.5785], ["C", 0.6656, 0.1675, 0.5798], ["C", 0.8332, 0.4982, 0.5787], ["C", 0.9981, 0.8315, 0.5777], ["C", 0.9992, 0.3339, 0.5775], ["Si", 0.1669, 0.6666, 0.5381], ["Si", 0.3327, 0.9996, 0.5381], ["Si", 0.1664, 0.166, 0.5376], ["Si", 0.3333, 0.4997, 0.5377], ["Si", 0.4997, 0.8327, 0.5376], ["Si", 0.4999, 0.3329, 0.5382], ["Si", 0.666, 0.6661, 0.5377], ["Si", 0.833, 0.0001, 0.5377], ["Si", 0.6663, 0.1671, 0.5384], ["Si", 0.8332, 0.4992, 0.5378], ["Si", 1.0, 0.8331, 0.5375], ["Si", 0.9998, 0.3336, 0.5373], ["C", 0.1667, 0.5, 0.5241], ["C", 0.3333, 0.8333, 0.5241], ["C", 0.1667, 1.0, 0.5241], ["C", 0.3333, 0.3333, 0.5241], ["C", 0.5, 0.6667, 0.5241], ["C", 0.5, 0.1667, 0.5241], ["C", 0.6667, 0.5, 0.5241], ["C", 0.8333, 0.8333, 0.5241], ["C", 0.6667, 1.0, 0.5241], ["C", 0.8333, 0.3333, 0.5241], ["C", 0.0, 0.6667, 0.5241], ["C", 0.0, 0.1667, 0.5241], ["Si", 0.1667, 0.5, 0.4832], ["Si", 0.3333, 0.8333, 0.4832], ["Si", 0.1667, 1.0, 0.4832], ["Si", 0.3333, 0.3333, 0.4832], ["Si", 0.5, 0.6667, 0.4832], ["Si", 0.5, 0.1667, 0.4832], ["Si", 0.6667, 0.5, 0.4832], ["Si", 0.8333, 0.8333, 0.4832], ["Si", 0.6667, 1.0, 0.4832], ["Si", 0.8333, 0.3333, 0.4832], ["Si", 0.0, 0.6667, 0.4832], ["Si", 0.0, 0.1667, 0.4832], ["C", 0.1667, 0.6667, 0.4696], ["C", 0.3333, 0.0, 0.4696], ["C", 0.1667, 0.1667, 0.4696], ["C", 0.3333, 0.5, 0.4696], ["C", 0.5, 0.8333, 0.4696], ["C", 0.5, 0.3333, 0.4696], ["C", 0.6667, 0.6667, 0.4696], ["C", 0.8333, 0.0, 0.4696], ["C", 0.6667, 0.1667, 0.4696], ["C", 0.8333, 0.5, 0.4696], ["C", 0.0, 0.8333, 0.4696], ["C", 0.0, 0.3333, 0.4696], ["Si", 0.1667, 0.6667, 0.4288], ["Si", 0.3333, 0.0, 0.4288], ["Si", 0.1667, 0.1667, 0.4288], ["Si", 0.3333, 0.5, 0.4288], ["Si", 0.5, 0.8333, 0.4288], ["Si", 0.5, 0.3333, 0.4288], ["Si", 0.6667, 0.6667, 0.4288], ["Si", 0.8333, 0.0, 0.4288], ["Si", 0.6667, 0.1667, 0.4288], ["Si", 0.8333, 0.5, 0.4288], ["Si", 0.0, 0.8333, 0.4288], ["Si", 0.0, 0.3333, 0.4288], ["C", 1.0, 0.5, 0.4153], ["C", 0.1667, 0.8333, 0.4153], ["C", 0.0, 0.0, 0.4153], ["C", 0.1667, 0.3333, 0.4153], ["C", 0.3333, 0.6667, 0.4153], ["C", 0.3333, 0.1667, 0.4153], ["C", 0.5, 0.5, 0.4153], ["C", 0.6667, 0.8333, 0.4153], ["C", 0.5, 1.0, 0.4153], ["C", 0.6667, 0.3333, 0.4153], ["C", 0.8333, 0.6667, 0.4153], ["C", 0.8333, 0.1667, 0.4153], ["Si", 1.0, 0.5, 0.3744], ["Si", 0.1667, 0.8333, 0.3744], ["Si", 0.0, 0.0, 0.3744], ["Si", 0.1667, 0.3333, 0.3744], ["Si", 0.3333, 0.6667, 0.3744], ["Si", 0.3333, 0.1667, 0.3744], ["Si", 0.5, 0.5, 0.3744], ["Si", 0.6667, 0.8333, 0.3744], ["Si", 0.5, 1.0, 0.3744], ["Si", 0.6667, 0.3333, 0.3744], ["Si", 0.8333, 0.6667, 0.3744], ["Si", 0.8333, 0.1667, 0.3744], ["C", 0.1667, 0.6667, 0.3608], ["C", 0.3333, 0.0, 0.3608], ["C", 0.1667, 0.1667, 0.3608], ["C", 0.3333, 0.5, 0.3608], ["C", 0.5, 0.8333, 0.3608], ["C", 0.5, 0.3333, 0.3608], ["C", 0.6667, 0.6667, 0.3608], ["C", 0.8333, 0.0, 0.3608], ["C", 0.6667, 0.1667, 0.3608], ["C", 0.8333, 0.5, 0.3608], ["C", 0.0, 0.8333, 0.3608], ["C", 0.0, 0.3333, 0.3608], ["H", 0.1667, 0.6667, 0.3377], ["H", 0.3333, 0.0, 0.3377], ["H", 0.1667, 0.1667, 0.3377], ["H", 0.3333, 0.5, 0.3377], ["H", 0.5, 0.8333, 0.3377], ["H", 0.5, 0.3333, 0.3377], ["H", 0.6667, 0.6667, 0.3377], ["H", 0.8333, 0.0, 0.3377], ["H", 0.6667, 0.1667, 0.3377], ["H", 0.8333, 0.5, 0.3377], ["H", 0.0, 0.8333, 0.3377], ["H", 0.0, 0.3333, 0.3377], ["Si", 0.0035, 0.5057, 0.0007], ["Si", 0.1685, 0.8379, 0.9995], ["Si", 0.0031, 0.0024, 1.0], ["Si", 0.163, 0.3349, 0.9989], ["Si", 0.339, 0.6744, 0.0], ["Si", 0.3381, 0.1761, 0.9982], ["Si", 0.503, 0.5048, 0.0008], ["Si", 0.6692, 0.8385, 0.0006], ["Si", 0.5026, 0.0073, 0.9995], ["Si", 0.6724, 0.3379, 0.0014], ["Si", 0.8377, 0.6708, 0.0001], ["Si", 0.8357, 0.1699, 0.9992], ["C", 0.1716, 0.6718, 0.0135], ["C", 0.3352, 0.0073, 0.0128], ["C", 0.1702, 0.1725, 0.0126], ["C", 0.333, 0.5026, 0.0126], ["C", 0.5029, 0.8395, 0.0139], ["C", 0.5039, 0.3384, 0.0135], ["C", 0.669, 0.6703, 0.0136], ["C", 0.8359, 0.0037, 0.0135], ["C", 0.6693, 0.1696, 0.0136], ["C", 0.8367, 0.5045, 0.0145], ["C", 0.0028, 0.8361, 0.0139], ["C", 0.0012, 0.3365, 0.0134], ["Si", 0.1677, 0.6677, 0.0542], ["Si", 0.3334, 0.0016, 0.0538], ["Si", 0.1675, 0.1677, 0.0538], ["Si", 0.3327, 0.5002, 0.054], ["Si", 0.5004, 0.8346, 0.0544], ["Si", 0.5004, 0.3339, 0.0543], ["Si", 0.6673, 0.6672, 0.0544], ["Si", 0.8336, 0.0006, 0.0541], ["Si", 0.667, 0.1667, 0.0543], ["Si", 0.834, 0.5009, 0.0547], ["Si", 0.0006, 0.8337, 0.0543], ["Si", 0.0003, 0.3335, 0.0542], ["C", 0.1667, 0.5, 0.0679], ["C", 0.3333, 0.8333, 0.0679], ["C", 0.1667, 1.0, 0.0679], ["C", 0.3333, 0.3333, 0.0679], ["C", 0.5, 0.6667, 0.0679], ["C", 0.5, 0.1667, 0.0679], ["C", 0.6667, 0.5, 0.0679], ["C", 0.8333, 0.8333, 0.0679], ["C", 0.6667, 1.0, 0.0679], ["C", 0.8333, 0.3333, 0.0679], ["C", 0.0, 0.6667, 0.0679], ["C", 0.0, 0.1667, 0.0679], ["Si", 0.1667, 0.5, 0.1088], ["Si", 0.3333, 0.8333, 0.1088], ["Si", 0.1667, 1.0, 0.1088], ["Si", 0.3333, 0.3333, 0.1088], ["Si", 0.5, 0.6667, 0.1088], ["Si", 0.5, 0.1667, 0.1088], ["Si", 0.6667, 0.5, 0.1088], ["Si", 0.8333, 0.8333, 0.1088], ["Si", 0.6667, 1.0, 0.1088], ["Si", 0.8333, 0.3333, 0.1088], ["Si", 0.0, 0.6667, 0.1088], ["Si", 0.0, 0.1667, 0.1088], ["C", 0.1667, 0.6667, 0.1224], ["C", 0.3333, 0.0, 0.1224], ["C", 0.1667, 0.1667, 0.1224], ["C", 0.3333, 0.5, 0.1224], ["C", 0.5, 0.8333, 0.1224], ["C", 0.5, 0.3333, 0.1224], ["C", 0.6667, 0.6667, 0.1224], ["C", 0.8333, 0.0, 0.1224], ["C", 0.6667, 0.1667, 0.1224], ["C", 0.8333, 0.5, 0.1224], ["C", 0.0, 0.8333, 0.1224], ["C", 0.0, 0.3333, 0.1224], ["Si", 0.1667, 0.6667, 0.1632], ["Si", 0.3333, 0.0, 0.1632], ["Si", 0.1667, 0.1667, 0.1632], ["Si", 0.3333, 0.5, 0.1632], ["Si", 0.5, 0.8333, 0.1632], ["Si", 0.5, 0.3333, 0.1632], ["Si", 0.6667, 0.6667, 0.1632], ["Si", 0.8333, 0.0, 0.1632], ["Si", 0.6667, 0.1667, 0.1632], ["Si", 0.8333, 0.5, 0.1632], ["Si", 0.0, 0.8333, 0.1632], ["Si", 0.0, 0.3333, 0.1632], ["C", 1.0, 0.5, 0.1767], ["C", 0.1667, 0.8333, 0.1767], ["C", 0.0, 0.0, 0.1767], ["C", 0.1667, 0.3333, 0.1767], ["C", 0.3333, 0.6667, 0.1767], ["C", 0.3333, 0.1667, 0.1767], ["C", 0.5, 0.5, 0.1767], ["C", 0.6667, 0.8333, 0.1767], ["C", 0.5, 1.0, 0.1767], ["C", 0.6667, 0.3333, 0.1767], ["C", 0.8333, 0.6667, 0.1767], ["C", 0.8333, 0.1667, 0.1767], ["Si", 1.0, 0.5, 0.2176], ["Si", 0.1667, 0.8333, 0.2176], ["Si", 0.0, 0.0, 0.2176], ["Si", 0.1667, 0.3333, 0.2176], ["Si", 0.3333, 0.6667, 0.2176], ["Si", 0.3333, 0.1667, 0.2176], ["Si", 0.5, 0.5, 0.2176], ["Si", 0.6667, 0.8333, 0.2176], ["Si", 0.5, 1.0, 0.2176], ["Si", 0.6667, 0.3333, 0.2176], ["Si", 0.8333, 0.6667, 0.2176], ["Si", 0.8333, 0.1667, 0.2176], ["C", 0.1667, 0.6667, 0.2312], ["C", 0.3333, 0.0, 0.2312], ["C", 0.1667, 0.1667, 0.2312], ["C", 0.3333, 0.5, 0.2312], ["C", 0.5, 0.8333, 0.2312], ["C", 0.5, 0.3333, 0.2312], ["C", 0.6667, 0.6667, 0.2312], ["C", 0.8333, 0.0, 0.2312], ["C", 0.6667, 0.1667, 0.2312], ["C", 0.8333, 0.5, 0.2312], ["C", 0.0, 0.8333, 0.2312], ["C", 0.0, 0.3333, 0.2312], ["H", 0.1667, 0.6667, 0.2543], ["H", 0.3333, 0.0, 0.2543], ["H", 0.1667, 0.1667, 0.2543], ["H", 0.3333, 0.5, 0.2543], ["H", 0.5, 0.8333, 0.2543], ["H", 0.5, 0.3333, 0.2543], ["H", 0.6667, 0.6667, 0.2543], ["H", 0.8333, 0.0, 0.2543], ["H", 0.6667, 0.1667, 0.2543], ["H", 0.8333, 0.5, 0.2543], ["H", 0.0, 0.8333, 0.2543], ["H", 0.0, 0.3333, 0.2543], ["O", 0.8423, 0.6677, 0.9648], ["Ga", 0.8545, 0.5148, 0.6491], ["O", 0.1749, 0.4131, 0.8153], ["O", 0.9556, 0.0471, 0.7272], ["O", 0.187, 0.0169, 0.8883], ["O", 0.3544, 0.21, 0.9628], ["N", 0.029, 0.809, 0.8359], ["Ga", 0.407, 0.9748, 0.8171], ["Ga", 0.5193, 0.829, 0.6448], ["O", 0.1249, 0.9982, 0.6732], ["Ga", 0.1094, 0.7359, 0.8069], ["Ga", 0.8525, 0.5096, 0.9464], ["Ga", 0.3416, 0.6058, 0.8216], ["O", 0.8362, 0.664, 0.6262], ["O", 0.35, 0.8672, 0.9092], ["Ga", 0.3746, 0.4918, 0.7593], ["Ga", 0.3097, 0.7495, 0.876], ["Ga", 0.0783, 0.118, 0.8848], ["O", 0.3528, 0.9225, 0.8562], ["O", 0.0004, 0.5076, 0.9657], ["Ga", 0.6949, 0.1742, 0.7745], ["O", 0.9608, 0.7258, 0.7809], ["Ga", 0.0761, 0.9942, 0.819], ["O", 0.6055, 0.3635, 0.7088], ["O", 0.6839, 0.3404, 0.7789], ["In", 0.4974, 0.313, 0.6598], ["Ga", 0.2701, 0.3832, 0.7061], ["In", 0.8599, 0.8776, 0.9368], ["O", 0.7026, 0.5589, 0.8055], ["O", 0.8784, 0.2185, 0.7906], ["Ga", 0.2564, 0.9169, 0.753], ["O", 0.2569, 0.1605, 0.8227], ["O", 0.4327, 0.0802, 0.7425], ["In", 0.6804, 0.1692, 0.8603], ["O", 0.1827, 0.3115, 0.8741], ["O", 0.9043, 0.535, 0.7341], ["Ga", 0.0662, 0.8184, 0.8763], ["N", 0.1446, 0.8227, 0.6296], ["Ga", 0.3177, 0.4785, 0.6456], ["O", 0.3914, 0.3222, 0.9094], ["O", 0.2466, 0.9374, 0.7932], ["O", 0.9344, 0.7811, 0.9049], ["Ga", 0.237, 0.3051, 0.8363], ["Ga", 0.9671, 0.2626, 0.9356], ["O", 0.1798, 0.3892, 0.745], ["In", 0.5173, 0.3396, 0.8103], ["Ga", 0.5186, 0.674, 0.9425], ["O", 0.6699, 0.8297, 0.6272], ["In", 0.5422, 0.2833, 0.9317], ["O", 0.4709, 0.1126, 0.6793], ["Ga", 0.4718, 0.8157, 0.7697], ["O", 0.6658, 0.8314, 0.9652], ["O", 0.594, 0.8797, 0.738], ["In", 0.6664, 0.1612, 0.6495], ["O", 0.351, 0.6591, 0.6282], ["O", 0.4949, 0.0092, 0.9642], ["N", 0.4359, 0.5714, 0.7214], ["O", 0.9774, 0.0397, 0.8502], ["Ga", 0.3761, 0.4663, 0.8831], ["Ga", 0.9391, 0.8626, 0.7589], ["O", 0.6873, 0.3466, 0.966], ["O", 0.1082, 0.6618, 0.8794], ["Ga", 0.7825, 0.3652, 0.7135], ["O", 0.4595, 0.8305, 0.6816], ["O", 0.3607, 0.6952, 0.9639], ["O", 0.9952, 0.9909, 0.6269], ["O", 0.1759, 0.8342, 0.9645], ["Ga", 0.7713, 0.9078, 0.8467], ["O", 0.6656, 0.7276, 0.9158], ["N", 0.1524, 0.3252, 0.6279], ["O", 0.1904, 0.7608, 0.6936], ["Ga", 0.7471, 0.6344, 0.8938], ["In", 0.3066, 0.9238, 0.6592], ["N", 0.6744, 0.3529, 0.6323], ["In", 0.0147, 0.1948, 0.7609], ["O", 0.3255, 0.3333, 0.6714], ["Ga", 0.121, 0.0414, 0.7112], ["O", 0.2001, 0.4789, 0.6795], ["Ga", 0.9801, 0.3691, 0.8165], ["N", 0.4941, 0.9794, 0.6289], ["Ga", 0.8528, 0.0241, 0.6913], ["Ga", 0.659, 0.6974, 0.7899], ["O", 0.9083, 0.6682, 0.6762], ["Ga", 0.8281, 0.6626, 0.8355], ["Ga", 0.368, 0.0348, 0.8879], ["O", 0.7757, 0.8615, 0.8089], ["O", 0.8668, 0.3783, 0.677], ["Ga", 0.4596, 0.2655, 0.736], ["O", 0.361, 0.5409, 0.919], ["O", 0.3661, 0.6263, 0.862], ["O", 0.7614, 0.8275, 0.6911], ["O", 0.5383, 0.1727, 0.8291], ["O", 0.1542, 0.3326, 0.9619], ["O", 0.3008, 0.7685, 0.7503], ["O", 0.031, 0.0291, 0.782], ["Ga", 0.94, 0.4774, 0.8803], ["O", 0.8117, 0.5328, 0.8652], ["O", 0.982, 0.5286, 0.8025], ["Ga", 0.8465, 0.5271, 0.7745], ["O", 0.7403, 0.7306, 0.7525], ["O", 0.2884, 0.7437, 0.8148], ["O", 0.9633, 0.1078, 0.9149], ["O", 0.0099, 0.0033, 0.9656], ["O", 0.7208, 0.4826, 0.9179], ["O", 0.3199, 0.165, 0.6284], ["Ga", 0.0067, 0.3349, 0.654], ["Ga", 0.0132, 0.7032, 0.7099], ["N", 0.4599, 0.6445, 0.7879], ["O", 0.4391, 0.3621, 0.769], ["In", 0.3038, 0.6676, 0.7082], ["O", 0.7218, 0.0786, 0.6838], ["O", 0.9948, 0.4882, 0.6283], ["O", 0.5527, 0.1712, 0.8957], ["O", 0.4873, 0.494, 0.6285], ["O", 0.9212, 0.387, 0.9154], ["O", 0.551, 0.9923, 0.7899], ["O", 0.7257, 0.7209, 0.8595], ["O", 0.4923, 0.5075, 0.9647], ["O", 0.434, 0.4391, 0.8431], ["O", 0.8383, 0.1726, 0.9644], ["In", 0.5537, 0.0224, 0.7122], ["Ga", 0.1468, 0.1576, 0.6482], ["O", 0.8999, 0.3283, 0.8533], ["Ga", 0.989, 0.8253, 0.6479], ["N", 0.0849, 0.8776, 0.7328], ["Ga", 0.6318, 0.7393, 0.7198], ["Ga", 0.3235, 0.3668, 0.9427], ["O", 0.6574, 0.972, 0.8604], ["O", 0.8502, 0.1861, 0.6275], ["Ga", 0.3372, 0.8489, 0.9483], ["O", 0.2735, 0.2177, 0.7224], ["O", 0.7451, 0.2012, 0.7355], ["O", 0.0179, 0.1823, 0.6756]]}, "structure_after_r2scan": {"lattice_angstrom": [[9.228, 5.328, 0.0], [-9.228, 5.328, 0.0], [0.0, 0.0, 46.293]], "sites_fractional": [["Si", 0.0003, 0.4972, 0.5921], ["Si", 0.1624, 0.8297, 0.5934], ["Si", 0.9961, 0.9948, 0.5909], ["Si", 0.1614, 0.3286, 0.5909], ["Si", 0.3337, 0.6624, 0.5916], ["Si", 0.3291, 0.1623, 0.5923], ["Si", 0.4976, 0.4974, 0.5927], ["Si", 0.6674, 0.8308, 0.5919], ["Si", 0.4958, 0.993, 0.5921], ["Si", 0.6654, 0.3348, 0.5934], ["Si", 0.8317, 0.6641, 0.5907], ["Si", 0.8354, 0.1675, 0.5917], ["C", 0.167, 0.6643, 0.5793], ["C", 0.3309, 0.997, 0.5789], ["C", 0.1638, 0.1627, 0.5782], ["C", 0.3312, 0.4959, 0.5783], ["C", 0.4992, 0.8291, 0.578], ["C", 0.498, 0.3308, 0.5794], ["C", 0.6644, 0.663, 0.5785], ["C", 0.8319, 0.9991, 0.5784], ["C", 0.6648, 0.1655, 0.5798], ["C", 0.8329, 0.4973, 0.5787], ["C", 0.9974, 0.8301, 0.5777], ["C", 0.9986, 0.3324, 0.5775], ["Si", 0.1669, 0.6663, 0.538], ["Si", 0.3327, 0.9993, 0.538], ["Si", 0.1662, 0.1658, 0.5375], ["Si", 0.3331, 0.4994, 0.5376], ["Si", 0.4997, 0.8324, 0.5376], ["Si", 0.4998, 0.3328, 0.5381], ["Si", 0.6659, 0.6659, 0.5377], ["Si", 0.8329, 0.9998, 0.5376], ["Si", 0.6662, 0.1668, 0.5382], ["Si", 0.8331, 0.4991, 0.5377], ["Si", 0.9998, 0.8329, 0.5374], ["Si", 0.9997, 0.3334, 0.5372], ["C", 0.1667, 0.5, 0.5241], ["C", 0.3333, 0.8333, 0.5241], ["C", 0.1667, 1.0, 0.5241], ["C", 0.3333, 0.3333, 0.5241], ["C", 0.5, 0.6667, 0.5241], ["C", 0.5, 0.1667, 0.5241], ["C", 0.6667, 0.5, 0.5241], ["C", 0.8333, 0.8333, 0.5241], ["C", 0.6667, 1.0, 0.5241], ["C", 0.8333, 0.3333, 0.5241], ["C", 0.0, 0.6667, 0.5241], ["C", 0.0, 0.1667, 0.5241], ["Si", 0.1667, 0.5, 0.4832], ["Si", 0.3333, 0.8333, 0.4832], ["Si", 0.1667, 1.0, 0.4832], ["Si", 0.3333, 0.3333, 0.4832], ["Si", 0.5, 0.6667, 0.4832], ["Si", 0.5, 0.1667, 0.4832], ["Si", 0.6667, 0.5, 0.4832], ["Si", 0.8333, 0.8333, 0.4832], ["Si", 0.6667, 1.0, 0.4832], ["Si", 0.8333, 0.3333, 0.4832], ["Si", 0.0, 0.6667, 0.4832], ["Si", 0.0, 0.1667, 0.4832], ["C", 0.1667, 0.6667, 0.4696], ["C", 0.3333, 0.0, 0.4696], ["C", 0.1667, 0.1667, 0.4696], ["C", 0.3333, 0.5, 0.4696], ["C", 0.5, 0.8333, 0.4696], ["C", 0.5, 0.3333, 0.4696], ["C", 0.6667, 0.6667, 0.4696], ["C", 0.8333, 0.0, 0.4696], ["C", 0.6667, 0.1667, 0.4696], ["C", 0.8333, 0.5, 0.4696], ["C", 0.0, 0.8333, 0.4696], ["C", 0.0, 0.3333, 0.4696], ["Si", 0.1667, 0.6667, 0.4288], ["Si", 0.3333, 0.0, 0.4288], ["Si", 0.1667, 0.1667, 0.4288], ["Si", 0.3333, 0.5, 0.4288], ["Si", 0.5, 0.8333, 0.4288], ["Si", 0.5, 0.3333, 0.4288], ["Si", 0.6667, 0.6667, 0.4288], ["Si", 0.8333, 0.0, 0.4288], ["Si", 0.6667, 0.1667, 0.4288], ["Si", 0.8333, 0.5, 0.4288], ["Si", 0.0, 0.8333, 0.4288], ["Si", 0.0, 0.3333, 0.4288], ["C", 1.0, 0.5, 0.4153], ["C", 0.1667, 0.8333, 0.4153], ["C", 0.0, 0.0, 0.4153], ["C", 0.1667, 0.3333, 0.4153], ["C", 0.3333, 0.6667, 0.4153], ["C", 0.3333, 0.1667, 0.4153], ["C", 0.5, 0.5, 0.4153], ["C", 0.6667, 0.8333, 0.4153], ["C", 0.5, 1.0, 0.4153], ["C", 0.6667, 0.3333, 0.4153], ["C", 0.8333, 0.6667, 0.4153], ["C", 0.8333, 0.1667, 0.4153], ["Si", 1.0, 0.5, 0.3744], ["Si", 0.1667, 0.8333, 0.3744], ["Si", 0.0, 0.0, 0.3744], ["Si", 0.1667, 0.3333, 0.3744], ["Si", 0.3333, 0.6667, 0.3744], ["Si", 0.3333, 0.1667, 0.3744], ["Si", 0.5, 0.5, 0.3744], ["Si", 0.6667, 0.8333, 0.3744], ["Si", 0.5, 1.0, 0.3744], ["Si", 0.6667, 0.3333, 0.3744], ["Si", 0.8333, 0.6667, 0.3744], ["Si", 0.8333, 0.1667, 0.3744], ["C", 0.1667, 0.6667, 0.3608], ["C", 0.3333, 0.0, 0.3608], ["C", 0.1667, 0.1667, 0.3608], ["C", 0.3333, 0.5, 0.3608], ["C", 0.5, 0.8333, 0.3608], ["C", 0.5, 0.3333, 0.3608], ["C", 0.6667, 0.6667, 0.3608], ["C", 0.8333, 0.0, 0.3608], ["C", 0.6667, 0.1667, 0.3608], ["C", 0.8333, 0.5, 0.3608], ["C", 0.0, 0.8333, 0.3608], ["C", 0.0, 0.3333, 0.3608], ["H", 0.1667, 0.6667, 0.3377], ["H", 0.3333, 0.0, 0.3377], ["H", 0.1667, 0.1667, 0.3377], ["H", 0.3333, 0.5, 0.3377], ["H", 0.5, 0.8333, 0.3377], ["H", 0.5, 0.3333, 0.3377], ["H", 0.6667, 0.6667, 0.3377], ["H", 0.8333, 0.0, 0.3377], ["H", 0.6667, 0.1667, 0.3377], ["H", 0.8333, 0.5, 0.3377], ["H", 0.0, 0.8333, 0.3377], ["H", 0.0, 0.3333, 0.3377], ["Si", 0.0018, 0.5037, 0.0001], ["Si", 0.1669, 0.8359, 0.9995], ["Si", 0.002, 0.001, 0.0002], ["Si", 0.1618, 0.3327, 0.999], ["Si", 0.3376, 0.6718, 0.0001], ["Si", 0.3362, 0.1734, 0.9987], ["Si", 0.5015, 0.5025, 0.001], ["Si", 0.6676, 0.8368, 0.0006], ["Si", 0.5009, 0.0057, 0.9994], ["Si", 0.67, 0.3357, 0.002], ["Si", 0.8353, 0.67, 0.0008], ["Si", 0.834, 0.1677, 0.9993], ["C", 0.1697, 0.6694, 0.0132], ["C", 0.3337, 0.0051, 0.0128], ["C", 0.1687, 0.1707, 0.0127], ["C", 0.3318, 0.5006, 0.0125], ["C", 0.5017, 0.8381, 0.0136], ["C", 0.5021, 0.3363, 0.0137], ["C", 0.6672, 0.6689, 0.0138], ["C", 0.8346, 0.002, 0.0135], ["C", 0.6678, 0.1676, 0.0135], ["C", 0.8356, 0.5033, 0.0144], ["C", 0.0016, 0.8348, 0.014], ["C", 0.0001, 0.3353, 0.013], ["Si", 0.1673, 0.6671, 0.0541], ["Si", 0.3332, 0.0012, 0.0539], ["Si", 0.1672, 0.1674, 0.0539], ["Si", 0.3323, 0.4998, 0.0541], ["Si", 0.5002, 0.8345, 0.0543], ["Si", 0.5001, 0.3336, 0.0545], ["Si", 0.6669, 0.6669, 0.0545], ["Si", 0.8333, 0.0002, 0.0542], ["Si", 0.6667, 0.166, 0.0543], ["Si", 0.834, 0.5008, 0.0547], ["Si", 0.0005, 0.8334, 0.0544], ["Si", 0.0002, 0.3334, 0.0541], ["C", 0.1667, 0.5, 0.0679], ["C", 0.3333, 0.8333, 0.0679], ["C", 0.1667, 1.0, 0.0679], ["C", 0.3333, 0.3333, 0.0679], ["C", 0.5, 0.6667, 0.0679], ["C", 0.5, 0.1667, 0.0679], ["C", 0.6667, 0.5, 0.0679], ["C", 0.8333, 0.8333, 0.0679], ["C", 0.6667, 1.0, 0.0679], ["C", 0.8333, 0.3333, 0.0679], ["C", 0.0, 0.6667, 0.0679], ["C", 0.0, 0.1667, 0.0679], ["Si", 0.1667, 0.5, 0.1088], ["Si", 0.3333, 0.8333, 0.1088], ["Si", 0.1667, 1.0, 0.1088], ["Si", 0.3333, 0.3333, 0.1088], ["Si", 0.5, 0.6667, 0.1088], ["Si", 0.5, 0.1667, 0.1088], ["Si", 0.6667, 0.5, 0.1088], ["Si", 0.8333, 0.8333, 0.1088], ["Si", 0.6667, 1.0, 0.1088], ["Si", 0.8333, 0.3333, 0.1088], ["Si", 0.0, 0.6667, 0.1088], ["Si", 0.0, 0.1667, 0.1088], ["C", 0.1667, 0.6667, 0.1224], ["C", 0.3333, 0.0, 0.1224], ["C", 0.1667, 0.1667, 0.1224], ["C", 0.3333, 0.5, 0.1224], ["C", 0.5, 0.8333, 0.1224], ["C", 0.5, 0.3333, 0.1224], ["C", 0.6667, 0.6667, 0.1224], ["C", 0.8333, 0.0, 0.1224], ["C", 0.6667, 0.1667, 0.1224], ["C", 0.8333, 0.5, 0.1224], ["C", 0.0, 0.8333, 0.1224], ["C", 0.0, 0.3333, 0.1224], ["Si", 0.1667, 0.6667, 0.1632], ["Si", 0.3333, 0.0, 0.1632], ["Si", 0.1667, 0.1667, 0.1632], ["Si", 0.3333, 0.5, 0.1632], ["Si", 0.5, 0.8333, 0.1632], ["Si", 0.5, 0.3333, 0.1632], ["Si", 0.6667, 0.6667, 0.1632], ["Si", 0.8333, 0.0, 0.1632], ["Si", 0.6667, 0.1667, 0.1632], ["Si", 0.8333, 0.5, 0.1632], ["Si", 0.0, 0.8333, 0.1632], ["Si", 0.0, 0.3333, 0.1632], ["C", 1.0, 0.5, 0.1767], ["C", 0.1667, 0.8333, 0.1767], ["C", 0.0, 0.0, 0.1767], ["C", 0.1667, 0.3333, 0.1767], ["C", 0.3333, 0.6667, 0.1767], ["C", 0.3333, 0.1667, 0.1767], ["C", 0.5, 0.5, 0.1767], ["C", 0.6667, 0.8333, 0.1767], ["C", 0.5, 1.0, 0.1767], ["C", 0.6667, 0.3333, 0.1767], ["C", 0.8333, 0.6667, 0.1767], ["C", 0.8333, 0.1667, 0.1767], ["Si", 1.0, 0.5, 0.2176], ["Si", 0.1667, 0.8333, 0.2176], ["Si", 0.0, 0.0, 0.2176], ["Si", 0.1667, 0.3333, 0.2176], ["Si", 0.3333, 0.6667, 0.2176], ["Si", 0.3333, 0.1667, 0.2176], ["Si", 0.5, 0.5, 0.2176], ["Si", 0.6667, 0.8333, 0.2176], ["Si", 0.5, 1.0, 0.2176], ["Si", 0.6667, 0.3333, 0.2176], ["Si", 0.8333, 0.6667, 0.2176], ["Si", 0.8333, 0.1667, 0.2176], ["C", 0.1667, 0.6667, 0.2312], ["C", 0.3333, 0.0, 0.2312], ["C", 0.1667, 0.1667, 0.2312], ["C", 0.3333, 0.5, 0.2312], ["C", 0.5, 0.8333, 0.2312], ["C", 0.5, 0.3333, 0.2312], ["C", 0.6667, 0.6667, 0.2312], ["C", 0.8333, 0.0, 0.2312], ["C", 0.6667, 0.1667, 0.2312], ["C", 0.8333, 0.5, 0.2312], ["C", 0.0, 0.8333, 0.2312], ["C", 0.0, 0.3333, 0.2312], ["H", 0.1667, 0.6667, 0.2543], ["H", 0.3333, 0.0, 0.2543], ["H", 0.1667, 0.1667, 0.2543], ["H", 0.3333, 0.5, 0.2543], ["H", 0.5, 0.8333, 0.2543], ["H", 0.5, 0.3333, 0.2543], ["H", 0.6667, 0.6667, 0.2543], ["H", 0.8333, 0.0, 0.2543], ["H", 0.6667, 0.1667, 0.2543], ["H", 0.8333, 0.5, 0.2543], ["H", 0.0, 0.8333, 0.2543], ["H", 0.0, 0.3333, 0.2543], ["O", 0.837, 0.6674, 0.9652], ["Ga", 0.8534, 0.5116, 0.6489], ["O", 0.1724, 0.4006, 0.8158], ["O", 0.9589, 0.046, 0.7269], ["O", 0.1838, 0.0029, 0.888], ["O", 0.3522, 0.2056, 0.963], ["N", 0.0223, 0.7946, 0.8364], ["Ga", 0.4035, 0.9642, 0.8177], ["Ga", 0.5179, 0.8252, 0.6445], ["O", 0.1229, 0.9942, 0.6733], ["Ga", 0.1079, 0.7279, 0.8074], ["Ga", 0.8439, 0.5091, 0.9484], ["Ga", 0.337, 0.594, 0.8216], ["O", 0.836, 0.6613, 0.6262], ["O", 0.346, 0.8538, 0.9096], ["Ga", 0.379, 0.4837, 0.7598], ["Ga", 0.3069, 0.734, 0.8771], ["Ga", 0.076, 0.1042, 0.886], ["O", 0.3461, 0.9049, 0.8563], ["O", 0.9955, 0.5049, 0.9649], ["Ga", 0.6956, 0.1623, 0.7747], ["O", 0.9594, 0.7141, 0.7808], ["Ga", 0.0559, 0.9773, 0.8205], ["O", 0.6063, 0.358, 0.7099], ["O", 0.6896, 0.3298, 0.7812], ["In", 0.4953, 0.3091, 0.6583], ["Ga", 0.273, 0.3784, 0.7063], ["In", 0.8581, 0.868, 0.9381], ["O", 0.7004, 0.5493, 0.8059], ["O", 0.8803, 0.2085, 0.7901], ["Ga", 0.2536, 0.907, 0.7533], ["O", 0.2392, 0.1396, 0.8233], ["O", 0.4286, 0.0697, 0.7423], ["In", 0.6772, 0.1588, 0.8617], ["O", 0.1801, 0.297, 0.8746], ["O", 0.9051, 0.5267, 0.7342], ["Ga", 0.0619, 0.8033, 0.8768], ["N", 0.1432, 0.8206, 0.6295], ["Ga", 0.3169, 0.4757, 0.6457], ["O", 0.3926, 0.3151, 0.9098], ["O", 0.2456, 0.9264, 0.7933], ["O", 0.9313, 0.7686, 0.9054], ["Ga", 0.2341, 0.2913, 0.8369], ["Ga", 0.9661, 0.2495, 0.9362], ["O", 0.1844, 0.382, 0.746], ["In", 0.5208, 0.3311, 0.811], ["Ga", 0.5165, 0.6687, 0.9428], ["O", 0.6697, 0.8288, 0.6271], ["In", 0.5382, 0.2684, 0.9327], ["O", 0.4691, 0.1085, 0.6794], ["Ga", 0.4665, 0.8052, 0.7704], ["O", 0.6632, 0.8274, 0.965], ["O", 0.5896, 0.8715, 0.7386], ["In", 0.6654, 0.1575, 0.6496], ["O", 0.3502, 0.6561, 0.6281], ["O", 0.4913, 0.0079, 0.9638], ["N", 0.4375, 0.5647, 0.7218], ["O", 0.9649, 0.0209, 0.8527], ["Ga", 0.373, 0.4526, 0.8836], ["Ga", 0.9378, 0.8509, 0.7592], ["O", 0.6835, 0.344, 0.9666], ["O", 0.1051, 0.6473, 0.879], ["Ga", 0.7815, 0.3576, 0.7135], ["O", 0.4615, 0.8231, 0.6819], ["O", 0.3582, 0.69, 0.9638], ["O", 0.9947, 0.9892, 0.6268], ["O", 0.1732, 0.8317, 0.9643], ["Ga", 0.7602, 0.8897, 0.8493], ["O", 0.6643, 0.7187, 0.9164], ["N", 0.1523, 0.3232, 0.6281], ["O", 0.1911, 0.7561, 0.6937], ["Ga", 0.7436, 0.6226, 0.8952], ["In", 0.3051, 0.9204, 0.6589], ["N", 0.6747, 0.3496, 0.6322], ["In", 0.0224, 0.1877, 0.7616], ["O", 0.3262, 0.3293, 0.6715], ["Ga", 0.1202, 0.0341, 0.7114], ["O", 0.203, 0.4755, 0.6803], ["Ga", 0.978, 0.3576, 0.8164], ["N", 0.4928, 0.976, 0.629], ["Ga", 0.8534, 0.0217, 0.6916], ["Ga", 0.6588, 0.6899, 0.7909], ["O", 0.909, 0.6645, 0.6763], ["Ga", 0.822, 0.6483, 0.8367], ["Ga", 0.3633, 0.0185, 0.888], ["O", 0.7758, 0.8481, 0.8115], ["O", 0.8659, 0.3734, 0.677], ["Ga", 0.4582, 0.2555, 0.7359], ["O", 0.3606, 0.5338, 0.9187], ["O", 0.3615, 0.6115, 0.8618], ["O", 0.7621, 0.8245, 0.6921], ["O", 0.5311, 0.1602, 0.8305], ["O", 0.1533, 0.3284, 0.9616], ["O", 0.2984, 0.7593, 0.7501], ["O", 0.0221, 0.0148, 0.7827], ["Ga", 0.9376, 0.4628, 0.8807], ["O", 0.8097, 0.5194, 0.8657], ["O", 0.9858, 0.5196, 0.8023], ["Ga", 0.8498, 0.5157, 0.7747], ["O", 0.7387, 0.7268, 0.7534], ["O", 0.2869, 0.7326, 0.8138], ["O", 0.9591, 0.0928, 0.9155], ["O", 0.0101, 0.0017, 0.9657], ["O", 0.719, 0.4694, 0.9181], ["O", 0.3184, 0.1624, 0.6282], ["Ga", 0.0036, 0.3295, 0.653], ["Ga", 0.0132, 0.6965, 0.7098], ["N", 0.4596, 0.6357, 0.7884], ["O", 0.4418, 0.3518, 0.7695], ["In", 0.3045, 0.6621, 0.7084], ["O", 0.7202, 0.073, 0.6837], ["O", 0.9937, 0.4855, 0.6282], ["O", 0.5457, 0.158, 0.896], ["O", 0.4855, 0.4905, 0.6284], ["O", 0.918, 0.3618, 0.9135], ["O", 0.5491, 0.9833, 0.7904], ["O", 0.7159, 0.7019, 0.8607], ["O", 0.4914, 0.5038, 0.9649], ["O", 0.4308, 0.4211, 0.8434], ["O", 0.8346, 0.167, 0.9644], ["In", 0.5516, 0.0147, 0.7121], ["Ga", 0.1449, 0.1542, 0.6481], ["O", 0.8927, 0.316, 0.8523], ["Ga", 0.9876, 0.8224, 0.6476], ["N", 0.083, 0.8698, 0.733], ["Ga", 0.631, 0.7345, 0.7204], ["Ga", 0.3245, 0.3608, 0.9433], ["O", 0.645, 0.9572, 0.8603], ["O", 0.8483, 0.1831, 0.6273], ["Ga", 0.3341, 0.843, 0.949], ["O", 0.2737, 0.2105, 0.7224], ["O", 0.7401, 0.1926, 0.7356], ["O", 0.0151, 0.1787, 0.6751]]}, "definitions": "The barrier for holes is the channel's valence edge less the insulator's, and that for electrons is the insulator's conduction edge less the channel's. By our own rule, the glass's valence edge passes over one filled level for every 20 anions, which in oxides usually puts it 0.2 to 0.7 eV under the highest, and with nitrogen can put it further. Its conduction edge passes over up to as many empty levels that are spread over fewer than ten atoms.", "run_times": ["r²SCAN and HSE06 on the channel's crystal (8 atoms): 8 s on 16 vCPUs (Intel Xeon).", "melt, quench and vibrations of the glass with PET-MAD, 6 runs (124 atoms): 2,770 to 3,298 s each on 4 vCPUs (AMD EPYC).", "r²SCAN relaxation of the glass in the DFT code, 6 runs (124 atoms): 160 to 546 s each on 16 vCPUs (AMD EPYC, Intel Xeon).", "levels of the glass in the DFT code, once with HSE06 and twice with dielectric-dependent PBE0, 6 runs (124 atoms): 528 to 2,396 s each on 16 vCPUs (AMD EPYC, Intel Xeon).", "melt and quench of the insulator on the channel with PET-MAD, 10 runs (301 atoms): 838 to 1,819 s each on 16 vCPUs (AMD EPYC, Intel Xeon).", "r²SCAN relaxation of the stack in the DFT code, 10 runs (397 atoms): 209 to 415 s each on 16 vCPUs (AMD EPYC, Intel Xeon)."]}